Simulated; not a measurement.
{"formula": "Cu2MgTe3", "space_group": "P2_1/m", "property": "plasma frequency and Fermi velocity", "method": {"name": "r²SCAN+rVV10", "program": "The DFT code and BoltzTraP2 26.3.1", "known_error": "In our tests on 28 metals, its plasma frequencies missed the measured ones by 13% in the median and were mostly too high, most of all in the magnets Fe and FeSn, at 1.7 and 2.6 times the measured."}, "notes": ["BoltzTraP2 interpolated the bands from 1372 irreducible k-points. The sums over the Fermi surface are at 300 K, without spin–orbit coupling. The plasma frequency is Drude's, unscreened. All electrons are taken to have one mean free path λ, which isn't calculated. Correlations that make electrons heavier are left out."], "caution": "Some of these results are doubtful; see the notes after them.", "values": {"plasma_frequency_eV": 4.31, "rms_fermi_velocity_1e5_m_per_s": 8.24, "resistivity_times_mean_free_path_1e-16_ohm_m2": 25.5, "lowest_plasma_frequency_eV": 0.68, "highest_plasma_frequency_eV": 7.31, "resistivity_times_mean_free_path_along_best_axis_1e-16_ohm_m2": 9.63, "resistivity_times_mean_free_path_along_worst_axis_1e-16_ohm_m2": 285}, "structure": {"cell": {"a": 8.148, "b": 3.348, "c": 11.183, "beta": 103.57}, "sites": [["Cu", "2e", -0.0043, 0.25, 0.0863], ["Cu", "2e", 0.4032, 0.25, 0.4252], ["Mg", "2e", 0.7272, 0.25, 0.8012], ["Te", "2e", 0.0755, 0.25, 0.3273], ["Te", "2e", 0.2632, 0.25, 0.9827], ["Te", "2e", 0.3969, 0.25, 0.6596]], "relaxed_in": "r²SCAN+rVV10", "starting_structure": "a calculated one from the Alexandria database"}, "ground_state": {"method": "r²SCAN+rVV10", "program": "dft", "energy_above_hull_meV_per_atom": 111, "magnetic_order": "none"}, "notes_on_the_results": {"notes": ["The plasma frequency is 7.31 eV along b, 1.33 at 6° from [101] and 0.68 at 21° from a, with a root mean square of 4.31. On their own k-mesh, these sums have 0.26 states per eV and atom at the Fermi level.", "The resistivity times λ is 9.63 × 10⁻¹⁶ Ω m² along b, 95.4 at 19° from the normal to the ab plane and 285 at 19° from a, with a harmonic mean of 25.5.", "Its free electrons move almost only along one direction. Such a metal often opens a gap by a Peierls distortion, which needs a larger cell or less symmetry than the relaxation allows."]}, "run_times": {"this_property": ["r²SCAN+rVV10 single point with band energies, 8 runs (12 atoms, 144 k-points): from 22 s (bands at 195 k-points) to 61 s (bands at 686 k-points) on 16 vCPUs, summing to 5.1 min.", "BoltzTraP2, band interpolation and Boltzmann transport, 4 runs (12 atoms, 7 bands): from 4 s (72 irreducible k-points) to 11 s (1,372 irreducible k-points) on 4 vCPUs (AMD EPYC), summing to 24 s.", "Together these used 83 vCPU-minutes."]}}